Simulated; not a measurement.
{"formula": "CuGaSe2", "space_group": "I-42d", "property": "the thermal expansion, the Grüneisen parameter, and the volume and bulk modulus when warm", "method": {"name": "quasi-harmonic phonons, starting from the crystal as relaxed in r²SCAN", "program": "The DFT code; the learned potential PET-OMAD; the learned potential PET-MAD; the learned potential PET-OMat", "settings": {"functional": "r2SCAN", "axes": false}, "run_in": "r²SCAN", "by_quantity": ["bulk modulus: r²SCAN, Reuss's bound at 300 K", "Grüneisen parameter: r²SCAN, quasi-harmonic to first order, at 300 K", "heat capacity: r²SCAN, quasi-harmonic to first order, at constant pressure, with the electrons' part, if any, at 300 K", "linear thermal expansion: r²SCAN, quasi-harmonic to first order, at 300 K; a mean over directions", "mean linear thermal expansion: r²SCAN, quasi-harmonic to first order; a mean over directions"], "in_general": "Phonons at a few wavevectors are calculated with the crystal pulled and pushed, after relaxing it in the chosen functional. Grüneisen's relation gives the expansion, at the volume of 0 K. Further anharmonicity and magnetic disorder are left out. For 50 simple crystals at 300 K, PBEsol and r²SCAN were typically 5–10% off measurement, and one time in ten a quarter off (Adachi, 2009; Corruccini and Gniewek, 1961; others). The DFT code gives the forces and stresses. Our own scripts take the compliance and the phonons by finite differences, and sum over the modes. Learned potentials, on structures that they relaxed, usually guide the choice of wavevectors and swelling.", "caveats": ["Learned potentials only chose its wavevectors and screened its stability.", "Here the full approximation takes each frequency as a straight line in the strain. In our test on seven cubic crystals, a fifth to a third of its rise over the first-order value came from that simplification.", "This first-order formula was chosen here over the full quasi-harmonic one because it matched measured expansions better, and this crystal may have been among those compared."]}, "caution": "Some of these results are doubtful; see the notes after them.", "values": {"mean_linear_thermal_expansion_at_300_K_by_r²SCAN_in_10⁻⁶/K": 9.8, "mean_linear_thermal_expansion_from_300_to_1000_K_by_r²SCAN_in_10⁻⁶/K": 10.3, "mean_Grüneisen_parameter_at_300_K_by_r²SCAN": 1.12, "thermal_pressure_coefficient_at_300_K_by_r²SCAN_in_MPa/K": 2.01, "Reuss_bulk_modulus_at_300_K_by_r²SCAN_in_GPa": "66.9 (and 69.8 at 0 K without vibrations)", "heat_capacity_at_constant_pressure_at_300_K_by_r²SCAN_in_J/(K·mol_of_atoms)": 23.9, "volume_at_300_K_with_vibrations_by_r²SCAN_in_Å³_per_atom": "22.04 (and 21.81 without them)", "mean_linear_thermal_expansion_at_300_K_in_the_full_quasi-harmonic_approximation_by_r²SCAN_in_10⁻⁶/K": 10.3, "share_of_the_positive_part_of_the_expansion_at_300_K_that_modes_with_a_negative_Grüneisen_parameter_cancel_by_r²SCAN_in_%": 6}, "structure": {"cell": {"a": 5.608, "c": 11.097}, "sites": [["Cu", "4a", 0, 0, 0], ["Ga", "4b", 0, 0, 0.5], ["Se", "8d", 0.2464, 0.25, 0.125]], "relaxed_in": "r²SCAN", "starting_structure": "a measured one from the Crystallography Open Database"}, "notes_on_the_results": {"notes": ["Thermal expansion, quasi-harmonic to first order, in the DFT code with r²SCAN. The phonons are frozen waves at 3 special wavevectors, in supercells of up to 32 atoms, with the crystal pulled and pushed by up to 0.8%. As a check, another set that samples the zone more coarsely (3 special wavevectors, in supercells of up to 32 atoms) gives a mean coefficient of 9.7 × 10⁻⁶/K and a mean Grüneisen parameter of 1.11. Both sets were chosen by the learned potentials PET-OMAD and PET-MAD, which give 8.6 and 8.9 × 10⁻⁶/K for the mean coefficient, on structures that the potentials relaxed and DFT didn't.", "At 300 K the mean linear coefficient is 9.8 × 10⁻⁶/K. The mean coefficient is 5.6 at 100 K, 8.9 at 200 K, 10.1 at 400 K, 10.3 at 500 K, 10.4 at 700 K, 10.5 at 1000 K and 10.5 at 1300 K, and averages 10.3 from 300 to 1000 K. The modes and the stiffness are kept as at 0 K, so a real crystal's coefficient usually rises further when hot.", "At 300 K the coefficient is the mean Grüneisen parameter, 1.12, times the heat capacity, 1.79 J/(K cm³), over three times the bulk modulus, 68.5 GPa by Reuss's bound, all at the volume that zero-point motion gives at 0 K. The first two multiply to the thermal pressure coefficient, by which the pressure rises at fixed volume: 2.01 MPa/K. The full quasi-harmonic approximation, which lets the crystal soften as it swells, gives 10.3 × 10⁻⁶/K, and in insulators tends to overshoot. Here the full approximation takes each frequency as a straight line in the strain. In our test on seven cubic crystals, a fifth to a third of its rise over the first-order value came from that simplification.", "The lowest third of the modes, at 70 cm⁻¹ on average and with 41% of their kinetic energy on Se, have a Grüneisen parameter of −0.10, and add −0.3 × 10⁻⁶/K to the mean coefficient. For the middle third (163 cm⁻¹, 53% on Se) those are 1.92 and 5.6, and for the highest (231 cm⁻¹, 56% on Se) 1.62 and 4.5. In the coarser set of wavevectors the parameters differ from these by up to 0.04, and the frequencies by up to 1%. Modes with a negative Grüneisen parameter cancel 6% of what the rest adds. In the coarser set that share is 8%.", "Zero-point motion changes the static crystal's volume by +0.45%, and warming to 300 K by a further +0.57%, which makes 22.04 Å³ per atom. That takes the bulk modulus from the static crystal's 69.8 GPa to 66.9. The heat capacity at 300 K is 23.6 J/(K·mol of atoms) at constant volume, and 23.9 at constant pressure.", "The calculated modes' frequencies follow, in cm⁻¹ at the volume of 0 K, with each one's Grüneisen parameter under an even pressure in brackets. At q = (1/4, 0, 1/4), which stands for 25.0% of the zone: 34 (−0.07), 43 (0.19), 66 (−0.52), 69 (−0.31), 70 (1.27), 80 (−0.15), 89 (0.33), 94 (−0.07), 97 (0.23), 146 (1.96), 152 (2.15), 163 (1.70), 180 (2.08), 183 (1.85), 188 (2.30), 191 (2.27), 193 (2.22), 196 (1.82), 233 (1.61), 237 (1.55), 238 (1.72), 244 (1.52), 246 (1.44), 258 (1.25). At q = (1/4, 0, 3/4), which stands for 25.0% of the zone: 48 (−0.26), 62 (0.06), 65 (−0.37), 69 (−0.31), 75 (−0.21), 79 (−0.48), 84 (−0.14), 88 (0.16), 107 (1.18), 139 (1.37), 146 (2.06), 156 (2.35), 182 (2.20), 185 (2.33), 189 (2.33), 190 (2.17), 195 (2.13), 198 (1.85), 233 (1.67), 236 (1.71), 240 (1.40), 248 (1.40), 250 (1.34), 255 (1.26). At q = (1/2, 1/4, 1/4), which stands for 50.0% of the zone: 55 (−0.72), 60 (−0.37), 62 (−0.38), 66 (−0.12), 71 (0.04), 76 (−0.13), 82 (0.21), 93 (0.30), 124 (1.55), 140 (1.67), 149 (1.72), 153 (1.58), 180 (2.23), 184 (2.28), 187 (2.25), 191 (2.34), 195 (2.02), 200 (1.90), 233 (1.63), 236 (1.60), 239 (1.59), 245 (1.49), 247 (1.45), 254 (1.25). Here q is in the reciprocal axes of the conventional cell.", "In DFT the crystal is stable at the wavevectors that were calculated, near the volume that zero-point motion gives it, and hasn't been tested elsewhere. It is stable throughout the zone in the learned potentials PET-OMAD, PET-MAD and PET-OMat, on structures that the potentials relaxed and DFT didn't. Left out are defects, melting and other changes of phase, and any anharmonicity beyond the modes' shift with strain."]}, "run_times": {"this_calculation": ["The learned potential PET-OMAD, relaxation, and quasi-harmonic phonons in supercells (8-atom unit cell): 71 s on 4 vCPUs (AMD EPYC).", "The learned potential PET-MAD, relaxation, and quasi-harmonic phonons in supercells (8-atom unit cell): 1.7 min on 4 vCPUs (AMD EPYC).", "The learned potential PET-OMat, relaxation, and quasi-harmonic phonons in supercells (8-atom unit cell): 75 s on 4 vCPUs (AMD EPYC).", "r²SCAN single point, 10 runs (8 atoms, 288 k-points): 23 to 31 s each on 4 vCPUs (Intel Xeon), summing to 4.4 min.", "r²SCAN single point, 126 runs (32 atoms): from 88 s (72 k-points) to 11 min (96 k-points) on 16 vCPUs, summing to 7.3 h.", "Together these used 117 vCPU-hours."]}}